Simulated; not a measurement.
{"formula": "La4CoPd3", "space_group": "Pmm2", "property": "plasma frequency and Fermi velocity", "method": {"name": "r²SCAN", "program": "The DFT code and BoltzTraP2 26.3.1", "known_error": "In our tests on 28 metals, its plasma frequencies missed the measured ones by 13% in the median and were mostly too high, most of all in the magnets Fe and FeSn, at 1.7 and 2.6 times the measured."}, "notes": ["BoltzTraP2 interpolated the bands from 1624 irreducible k-points. The sums over the Fermi surface are at 300 K, without spin–orbit coupling. The plasma frequency is Drude's, unscreened. All electrons are taken to have one mean free path λ, which isn't calculated. Correlations that make electrons heavier are left out.", "These are the figures of the magnetic order that is given, and can change much with that order.", "The remaining notes are on the crystal's structure and ground state.", "r²SCAN puts the magnetic metals Cr, Fe and Co too low in energy beside many of their compounds, so one that has been made can seem unstable, most of all where that element is among its competing phases.", "r²SCAN can give a metal moments that are too large, or that the real one lacks, and can choose the wrong order."], "values": {"plasma_frequency_eV": 2.92, "rms_fermi_velocity_1e5_m_per_s": 3.46, "resistivity_times_mean_free_path_1e-16_ohm_m2": 21.5, "lowest_plasma_frequency_eV": 2.73, "highest_plasma_frequency_eV": 3.09, "resistivity_times_mean_free_path_along_best_axis_1e-16_ohm_m2": 20.4, "resistivity_times_mean_free_path_along_worst_axis_1e-16_ohm_m2": 23.8}, "structure": {"cell": {"a": 3.911, "b": 4.659, "c": 10.94}, "sites": [["La", "1a", 0, 0, 0], ["La", "1b", 0, 0.5, 0.2822], ["La", "1c", 0.5, 0, 0.523], ["La", "1d", 0.5, 0.5, 0.7873], ["Co", "1a", 0, 0, 0.7415], ["Pd", "1b", 0, 0.5, 0.5665], ["Pd", "1c", 0.5, 0, 0.2356], ["Pd", "1d", 0.5, 0.5, 0.0673]], "relaxed_in": "r²SCAN", "starting_structure": "a calculated one from the Alexandria database"}, "ground_state": {"method": "r²SCAN", "program": "dft", "energy_above_hull_meV_per_atom": 54, "magnetic_order": "antiferromagnetic"}, "notes_on_the_results": {"notes": ["The plasma frequency is 3.09 eV along b, 2.93 along c and 2.73 along a, with a root mean square of 2.92. On their own k-mesh, these sums have 0.68 states per eV and atom at the Fermi level.", "The resistivity times λ is 20.4 × 10⁻¹⁶ Ω m² along c, 20.7 along b and 23.8 along a, with a harmonic mean of 21.5."]}, "run_times": {"this_property": ["r²SCAN single point with band energies, 14 runs (16 atoms, 216 k-points, spin-polarised): from 87 s (bands at 46 k-points) to 5.4 min (bands at 320 k-points) on 16 vCPUs (AMD EPYC), summing to 48 min.", "BoltzTraP2, band interpolation and Boltzmann transport, 5 runs (16 atoms): from 4 s (24 bands, 105 irreducible k-points) to 23 s (26 bands, 1,624 irreducible k-points) on 4 vCPUs (AMD EPYC), summing to 45 s.", "Together these used 13 vCPU-hours."]}}